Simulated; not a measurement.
{"formula": "LiTlTeS3", "space_group": "Cmcm", "property": "optical response and colour of a metal", "method": {"name": "r²SCAN", "program": "dft", "known_error": "In our tests on 21 metals, its reflectance near 633 nm missed the measured one by 4 percentage points in the median, but by 19 to 28 in copper, TiN and AuAl₂, and in an earlier test by 38 in VN."}, "notes": ["The spectrum is that of independent particles, without local fields or spin–orbit coupling. The free electrons' damping isn't calculated, but taken as 0.1 eV. The transitions between bands are smeared by 0.1 eV, and their lifetimes, which would smooth peaks and dips, are left out.", "A reflectance is a flat surface's at normal incidence, and the colour is that of its mirror reflection in daylight. They and ε are means over polarisations. The film is free-standing and has that mean ε, and the sunlight is AM1.5G. The sphere is far smaller than the wavelength, and a value for a range is a mean over photon energy.", "The lowest plasmon is taken as the first energy at which ε₁ rises through zero with an ε₂ under 2, or under 5 if that zero is sharp. The strongest peak of energy loss can lie far higher. Over 8 eV ε₁ often grazes zero, so the plasmon can be many eV wide, and another zero could have counted. Its energy hasn't been tested against measurement."], "caution": "Some of these results are doubtful; see the notes after them.", "structure": {"cell": {"a": 3.885, "b": 13.606, "c": 10.55}, "sites": [["Li", "4c", 0, 0.4324, 0.25], ["Tl", "4c", 0, 0.7175, 0.25], ["Te", "4a", 0, 0, 0], ["S", "4c", 0, 0.037, 0.25], ["S", "8f", 0, 0.3685, 0.0368]], "relaxed_in": "r²SCAN", "starting_structure": "a calculated one from the Alexandria database"}, "values": {"unscreened_plasma_energy_of_free_electrons_eV": 2.24, "least_unscreened_plasma_energy_over_polarisations_eV": 0.45, "polarisation_of_plasmon_and_onset": "along c", "lowest_plasmon_eV": 18.03, "interband_onset_eV": null, "reflectance_percent": {"450 nm": 46, "550 nm": 43, "633 nm": 39, "650 nm": 38}, "permittivity_at_633_nm": {"ε1": 16, "ε2": 6.9}, "interband_ε2": {"0.5 eV": 7.2, "0.75 eV": 4.5, "1 eV": 3.9, "1.25 eV": 3.8, "1.5 eV": 3.6, "2 eV": 7.8, "3 eV": 16, "5 eV": 6.1}, "colour_CIELAB": {"L*": 71, "a*": -2, "b*": -4, "C*": 4}, "sunlight_absorbed_by_an_opaque_piece_percent": 60, "daylight_through_a_10_nm_film_percent": 34, "width_of_hyperbolic_range_eV": 0.55, "absorption_of_a_small_sphere_in_water_um2_per_um3": {"400 to 700 nm": 9.7, "700 to 1350 nm": 4.4}, "mean_interband_ε2_from_800_to_2500_nm": 4.4}, "ground_state": {"method": "r²SCAN", "program": "dft", "energy_above_hull_meV_per_atom": 73, "magnetic_order": "none"}, "notes_on_the_results": {"notes": ["The free electrons' plasma energy is 2.24 eV (1.1 along a, 0.5 along b and 3.7 along c). The plasmon is given for light polarised along c, where the crystal conducts best. That polarisation's ε₁ first rises through zero at 1.23 eV, but with an ε₂ of 8.5 that is too damped to count as a plasmon. The lowest zero that is sharp, or has little loss, is the plasmon at 18.03 eV.", "Up to 8 eV, the mean ε₂ of the transitions between bands has a local peak of 16 at 3.0 eV. For light polarised along c, the ε₂ of the transitions between bands is already over 1 at 0.3 eV, the lowest energy that is looked at, so no onset is given. A clear window, in which it stays under 1 just above the plasmon, is looked for only where the plasmon lies under 5 eV.", "At 633 nm, depending on the polarisation, it reflects 42% along a, 35% along b and 41% along c, a contrast of 7 points.", "Between 0.5 and 5 eV, a small sphere of it in water absorbs with its most prominent peak at 1.16 eV, where its cross-section for each volume is 5.1 μm² per μm³ and ε is −1.5 + 8.6i for the polarisation that absorbs most. By 5 eV that cross-section has risen further, to 72. The sphere's plasmon needs ε₁ near −3.5 and a small ε₂.", "From 0.3 eV, the lowest energy that is looked at, to 0.85 eV the crystal is hyperbolic: ε₁ is negative for one polarisation and positive for another, and in both larger in size than ε₂. The loss matters least at 0.40 eV, where ε is 6.9 + 2.1i along a, 11 + 0.41i along b and −77 + 46i along c. Its upper end is set by the negative ε₁, and just beyond it ε is −12 + 12i along c.", "Its free electrons move almost only along one direction. Such a metal often opens a gap by a Peierls distortion, which needs a larger cell or less symmetry than the relaxation allows."]}, "run_times": {"this_property": ["r²SCAN single point with independent-particle optics (12 atoms, 288 k-points, 144-point k-mesh for the optics, 130 bands, k·p interpolation between the k-points): 2.6 min on 4 vCPUs (Intel Xeon)."]}}